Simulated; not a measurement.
{"formula": "MgGeN2", "space_group": "I-42d", "property": "point defect", "of": {"defect": "Ge on N's site"}, "method": {"name": "DD-RSH-CAM supercell at one k-point, with the atoms held where r²SCAN left them after a search in PBEsol, and corrected for its size", "program": "VASP 6.6.1, with our DFT code for the band gap and the permittivities, and pydefect 0.10.1 for the correction"}, "notes": ["Charges from +3 to −1 were calculated, in a supercell of 80 atoms whose images lie 9.8 Å apart. There, at one mean-value k-point, away from Γ, VASP relaxed 17 defect structures with PBEsol, and then, with r²SCAN, the best at each charge that the defect held. A relaxation stops, often at its first step in the second functional, once it is predicted to gain under 4 meV more in the first or 8 meV in the second, and that gain is counted. One that runs out of steps may have up to 50 meV left. The size correction (after Kumagai and Oba) uses a static permittivity of 8.3 to 9.7 by axis.", "Each charge's spin was chosen at a k-point that splits degenerate levels, and in PBEsol unless another came close there, so a higher one may be the true one. Only the nearest neighbours are listed, so longer bonds may be left out.", "The remaining notes are on the crystal's structure and ground state.", "The gap in r²SCAN is typically 20 to 30% too narrow, by our tests."], "caution": "Some of these results are doubtful; see the notes after them.", "values": {"host_band_gap_eV": 4.62, "stable_charges": null, "transition_levels": [{"charges": "+3/+1", "above_valence_band_eV": 1.38, "below_conduction_band_eV": 3.23}, {"charges": "+1/0", "above_valence_band_eV": 2.05, "below_conduction_band_eV": 2.56}, {"charges": "0/-1", "above_valence_band_eV": 3.26, "below_conduction_band_eV": 1.35}]}, "structure": {"cell": {"a": 4.681, "c": 8.559}, "sites": [["Mg", "4a", 0, 0, 0], ["Ge", "4b", 0, 0, 0.5], ["N", "8d", 0.2889, 0.25, 0.125]], "relaxed_in": "r²SCAN", "starting_structure": "a calculated one from the Alexandria database"}, "ground_state": {"method": "r²SCAN", "program": "our DFT code", "energy_above_hull_meV_per_atom": 27, "magnetic_order": "none"}, "notes_on_the_results": {"notes": ["VASP then ran DD-RSH-CAM on five of the defect's structures and on the perfect cell, with the atoms held. Those are the states that were stable in r²SCAN or might become so, and the hybrid hasn't tested any other charge. The valence-band top is the perfect cell's highest level, moved by r²SCAN's step from its k-point to the true top, and the gap of 4.6 eV is DD-RSH-CAM's by our DFT code. DD-RSH-CAM's share of exact exchange falls from 100% at short range to 21% at long range, which is the inverse of the crystal's electronic permittivity, and is half way between at 0.3 Å.", "The study in r²SCAN has these doubts. A separate search, for the crystal's doping limits, found this defect lower, with a formation energy at the valence-band top of 1.22 eV at a charge of +5 and 0.81 eV at +4. So which charges are stable isn't settled, nor is any level or energy that this undercuts. The hybrid ran only on its structures, so a level beside a charge of +5 and +4 isn't settled here either.", "As the Fermi level rises through the gap, the defect's charge seems to go from +3 to +1, then 0, then −1. (+3/+1) lies 1.38 eV above the valence-band top and 3.23 eV below the conduction-band bottom. It takes more than one electron at once (negative U), and there the charge +2 lies 0.26 eV higher. (+1/0) lies 2.05 eV above the valence-band top and 2.56 eV below the conduction-band bottom. (0/−1) lies 3.26 eV above the valence-band top and 1.35 eV below the conduction-band bottom.", "Counting from the valence-band top, the study from r²SCAN's energies, in HSE06's gap of 4.0 eV, has (+3/+1) at 0.90 eV; (+1/0) at 1.61 eV; (0/−1) at 2.79 eV. That puts (+3/+1) 3.06 eV, (+1/0) 2.35 eV and (0/−1) 1.17 eV below HSE06's conduction-band bottom.", "At a charge of −1, it has 2 Ge at 2.22 Å and 2 Mg at 2.36 Å, where N had 2 Ge at 1.87 Å and 2 Mg at 2.08 Å, and lies 0.3 Å off the site. At a charge of 0, with one unpaired electron and 57% of the atoms' spin on one Ge, it has 2 Ge at 2.26 Å and 2 Mg at 2.43 Å, where N had 2 Ge at 1.87 Å and 2 Mg at 2.08 Å, and lies 0.3 Å off the site. At a charge of +1, with two unpaired electrons and 51% of the atoms' spin on one Ge, it has 2 Ge at 2.30 Å and 2 Mg at 2.50 Å, where N had 2 Ge at 1.87 Å and 2 Mg at 2.08 Å. At a charge of +3, it has 3 N at 2.00 to 2.06 Å, where N had 2 Ge at 1.87 Å and 2 Mg at 2.08 Å (of which 2 Mg are now 2.48 to 2.61 Å away and 2 Ge are now 2.63 to 3.56 Å away), and lies 1.7 Å off the site, and one Mg atom has moved 0.9 Å away from the defect's site.", "In r²SCAN another spin lay about as low at a charge of +1. The hybrid wasn't run with that spin, so such a charge may be more stable than it seems here.", "The remaining notes are on the crystal's structure and ground state.", "The crystal lies 27 meV per atom above another structure of this formula, one from the Materials Project in space group Pna2_1."], "on_the_method": {"known_error": "This sort of defect wasn't checked systematically, but donors' levels deeper than 0.1 eV were 0.4 eV from measured ones on average, and anion vacancies' 0.2 eV."}}, "run_times": {"this_property": ["Our DFT code, r²SCAN DFPT permittivity and Born charges with their ground state (8 atoms, 5×5×5 k-mesh, further k-points of its own for the field's response): 15 s on 4 vCPUs (AMD EPYC).", "Our DFT code, RPA@r²SCAN dielectric matrix at one q-point with its ground state (8 atoms, 9 k-points, 842 empty bands, 150 eV screening cutoff): 26 s on 4 vCPUs (AMD EPYC).", "Our DFT code, DD-RSH-CAM single point (8 atoms, 75 k-points): 12 s on 16 vCPUs (AMD EPYC).", "Our DFT code, DD-RSH-CAM's screened stand-in single point with band energies (8 atoms, 75 k-points, bands at 2 k-points): 21 s on 16 vCPUs (AMD EPYC).", "Our DFT code, r²SCAN single point (8 atoms, 5×5×5 k-mesh): 5 s on 4 vCPUs (AMD EPYC).", "Our DFT code, HSE06 single point with band energies (8 atoms, 75 k-points, bands at 2 k-points): 18 s on 16 vCPUs (AMD EPYC).", "Our DFT code, r²SCAN single point with band energies (8 atoms, 6×6×6 k-mesh, bands at 4 k-points): 6 s on 4 vCPUs (AMD EPYC).", "Our DFT code, r²SCAN DFPT Γ-point phonons, permittivity and Born charges with their ground state (8 atoms, 5×5×5 k-mesh, further k-points of its own for the field's response): 35 s on 4 vCPUs (AMD EPYC).", "pydefect, finite-size charge corrections, 23 runs: 2 to 3 s each on 4 vCPUs, summing to 55 s.", "Its runs, timed or not, include those on the perfect crystal, and the semilocal search for the defect's structures."]}}